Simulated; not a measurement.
{"material": "amorphous SiO₂/largely crystalline HfO₂ with an oxide layer of 75% Mo and 25% Pa", "family": "dipole layers between amorphous silica and largely crystalline hafnia", "design": {"dopant": "Pa", "codopant": "Mo", "share": 75}, "added_cations_1e14_per_cm2": {"Mo": 5.44, "Pa": 1.81}, "method": "Learned potentials made this structure. NEP89 quenched the two films, and PET-MAD relaxed them, and then, with every mass set to 25 u, melted the middle of the stack at 5000 K, held it at 3200 K for 4.5 ps, cooled it to 1400 K in 9 ps and then to 100 K, and relaxed it. r²SCAN at 500 eV (PAW, Γ point, dipole correction) then relaxed it for up to 12 steps, towards 0.12 eV/Å. Atoms tagged 0 stayed where the potentials put them, and those tagged 2 moved as one body. The undoped stacks' and crystalline oxides' values were calculated beforehand in the DFT code, with the same PAW files. A threshold shift is the vacuum step of a blank, which is the same stack with a layer of HfO₂, less this stack's.", "check_against_measurements": "This method missed its check: for six elements, differences between mean shifts were 0.32 V off, where 0.25 was allowed and predicting no change gives 0.44. That supports a large change's direction, and not its size. The other quantities are unchecked. No measured shift was compared for Mo. No measured shift was compared for Pa.", "limits": "There is no silicon channel, gate metal or fixed charge, and the layer was put at the interface by hand. The potentials have no explicit long-range electrostatics. PET-MAD's energies favour large dipoles more than r²SCAN's do, so it probably exaggerates differences between layers. The slab's free faces can set its gap. The melt's height is fixed by an assumed volume for each oxide, which the added thickness mostly repeats.", "note": "This is one small glass. Its step scatters from glass to glass by 0.6 to 1.2 V, depending on the layer, so only the mean of many is a prediction. A state's shares are as the DFT code divides it among the atoms, and another division would give other shares.", "zero_of_the_shifts": "The blank only adds HfO₂ to HfO₂, which should shift nothing, yet its vacuum step lies 0.26 ± 0.05 V from that of the stack with no layer, for an unknown cause. So the zero of these shifts is unsure by about that much, and those from the blank were mostly more negative than the measured ones. This layer's mean shift is negative from the blank and positive from the stack with no layer, so the calculation doesn't show which way it moves a threshold.", "threshold_shift_of_all_cells_V": {"mean": -0.238, "standard_error": 0.08, "cells": 124, "mean_from_the_stack_with_no_layer": 0.026}, "r2SCAN": {"vacuum_step_hafnia_less_silica_eV": -2.095, "slab_gap_eV": 1.581, "highest_filled_state_shares": {"O": 0.95, "Si": 0.03, "Hf": 0.01, "Mo": 0.0, "Pa": 0.01}, "lowest_empty_state_shares": {"O": 0.36, "Si": 0.0, "Hf": 0.04, "Mo": 0.56, "Pa": 0.04}, "threshold_shift_V": 0.506, "largest_force_left_eV_per_angstrom": 0.106, "dopants": {"Mo": {"effective_coordination_number": 4.17, "oxygen_bond_angstrom": 1.813, "share_of_its_oxygens_on_Si": 0.0, "share_of_its_oxygens_on_Hf": 0.59}, "Pa": {"effective_coordination_number": 4.44, "oxygen_bond_angstrom": 2.118, "share_of_its_oxygens_on_Si": 0.0, "share_of_its_oxygens_on_Hf": 0.6}}, "Si_O_Si_bridges": 47, "oxygens_on_one_Si": 2, "O_O_bonds": 0}, "structure_from_the_learned_potentials": {"cell_angstrom": [10.5, 10.5, 31.0], "elements": "O Si O O Si O O O O O O O Si Si O O Si Si O O Si O O O O O O Si Si O Si Si O Si Si Si O Si O O O Si Si O O O O O Si Si O O Si Si O O O O O O Si O O O O Si O O O O Si O O O O Hf O O Hf O O O O O O O Hf O O O O O O Hf O O O O Hf O O O Hf Hf O O Hf Hf O O O O O O O O Hf O Hf O Hf Hf O Hf O Hf O Hf O Hf Hf O Hf O O Hf O Hf Hf O O Hf O Hf Mo O O O O O Pa O O O Mo O Mo O O O O O O Mo O O Mo Mo Pa O O O O O O", "tags": "1110101000100111000001001001111110110001010111110001001000010100101100101222221122111122212121221122121111222111111212221222212121112121222112111111111111111111111111111111111", "positions_angstrom": [[2.426, 5.319, 10.462], [1.636, 7.963, 12.403], [10.424, 1.698, 11.004], [10.174, 3.996, 5.48], [6.334, 1.856, 11.935], [6.128, 1.006, 5.958], [5.74, 1.754, 10.417], [4.032, 7.667, 8.581], [0.287, 7.834, 7.796], [8.171, 8.088, 8.146], [6.185, 0.318, 12.39], [9.475, 1.37, 5.871], [5.433, 10.312, 6.852], [3.23, 4.102, 9.75], [9.778, 8.454, 10.12], [8.819, 10.234, 11.752], [9.619, 8.668, 8.546], [2.504, 10.096, 7.114], [2.319, 4.42, 5.859], [2.261, 8.677, 6.312], [0.765, 8.012, 6.252], [6.792, 7.031, 10.153], [1.303, 0.606, 6.741], [10.314, 9.224, 5.641], [8.215, 7.641, 12.179], [5.412, 8.695, 6.535], [7.575, 3.194, 5.782], [2.164, 5.094, 12.067], [5.029, 9.688, 12.152], [4.669, 4.16, 10.515], [6.719, 7.114, 11.768], [8.881, 1.194, 11.077], [10.28, 4.083, 10.03], [4.936, 7.294, 7.277], [5.04, 4.485, 12.078], [0.784, 3.057, 10.798], [6.409, 2.52, 8.084], [6.594, 1.3, 9.146], [6.242, 6.45, 7.724], [2.202, 2.821, 9.984], [8.523, 5.543, 8.704], [9.32, 8.713, 11.656], [10.264, 0.127, 6.525], [8.132, 1.104, 9.629], [1.245, 3.747, 12.204], [5.674, 8.2, 12.352], [6.182, 5.64, 12.244], [9.699, 5.156, 17.66], [9.132, 2.937, 6.189], [0.816, 5.0, 6.112], [6.099, 10.469, 8.335], [2.358, 8.224, 10.915], [6.217, 2.586, 6.459], [9.75, 4.507, 8.578], [4.458, 2.41, 20.024], [9.269, 3.171, 7.793], [0.504, 5.069, 7.71], [4.152, 6.164, 6.401], [0.719, 6.55, 5.548], [4.458, 9.601, 10.597], [3.755, 4.588, 6.631], [1.363, 6.372, 12.538], [2.544, 9.824, 8.706], [3.454, 4.271, 8.195], [0.162, 8.646, 12.53], [7.463, 6.754, 8.717], [5.585, 3.074, 12.694], [7.934, 2.184, 11.954], [3.888, 0.28, 6.711], [4.923, 3.544, 6.133], [3.353, 8.778, 9.707], [9.679, 10.195, 7.988], [1.409, 0.602, 21.508], [2.76, 2.376, 23.5], [0.034, 2.368, 23.694], [4.164, 7.618, 23.99], [2.792, 0.619, 25.451], [8.044, 0.62, 25.451], [0.145, 0.548, 19.599], [3.665, 0.289, 16.748], [0.028, 5.864, 23.699], [8.038, 4.119, 25.465], [9.173, 4.16, 21.994], [6.216, 8.994, 20.76], [3.979, 0.531, 21.766], [5.262, 8.876, 15.71], [9.411, 4.115, 23.99], [2.788, 4.116, 25.46], [0.353, 0.613, 25.509], [0.52, 10.471, 17.673], [2.751, 5.862, 23.503], [9.224, 9.364, 19.83], [8.001, 5.862, 23.504], [8.288, 5.817, 21.231], [8.01, 2.378, 23.504], [0.034, 9.363, 23.691], [1.61, 3.962, 20.85], [3.889, 4.141, 21.879], [1.501, 2.367, 25.082], [8.04, 7.616, 25.455], [1.119, 9.25, 19.882], [5.599, 7.622, 25.52], [8.002, 9.561, 21.41], [0.106, 4.11, 19.249], [7.859, 5.701, 15.826], [6.263, 6.0, 20.837], [4.164, 4.119, 23.989], [6.752, 2.37, 25.087], [5.28, 9.367, 23.698], [0.191, 2.66, 17.642], [9.22, 0.632, 21.867], [6.528, 3.559, 21.294], [9.015, 7.687, 21.82], [10.475, 5.874, 20.399], [8.404, 4.193, 19.675], [0.349, 7.616, 25.515], [4.979, 7.49, 20.172], [5.604, 0.619, 25.512], [9.416, 7.614, 23.987], [5.597, 4.119, 25.519], [8.364, 2.438, 21.252], [4.17, 0.621, 23.986], [2.788, 7.616, 25.457], [6.748, 5.868, 25.09], [5.285, 2.371, 23.697], [5.209, 0.343, 20.082], [5.277, 5.87, 23.704], [2.502, 9.332, 21.379], [2.758, 9.366, 23.502], [2.356, 5.745, 21.429], [2.08, 1.265, 17.084], [6.923, 0.911, 20.907], [1.5, 9.363, 25.082], [5.782, 7.439, 18.202], [8.01, 9.366, 23.503], [2.585, 2.179, 21.167], [0.346, 4.114, 25.516], [9.421, 0.615, 23.985], [6.75, 9.368, 25.084], [2.068, 1.513, 19.227], [3.807, 5.767, 20.003], [1.496, 5.863, 25.086], [3.86, 7.601, 21.883], [3.312, 9.594, 15.078], [10.368, 7.755, 19.878], [7.874, 8.75, 16.797], [8.976, 0.777, 15.874], [1.541, 0.24, 15.3], [0.2, 7.56, 18.229], [4.011, 10.128, 13.301], [0.278, 9.002, 15.975], [8.415, 6.896, 19.428], [1.366, 7.529, 21.372], [3.785, 5.694, 16.396], [6.219, 8.905, 17.188], [8.756, 1.198, 18.617], [9.59, 5.254, 15.123], [6.003, 10.358, 18.229], [3.626, 4.906, 12.789], [9.506, 3.519, 15.477], [2.287, 8.366, 13.799], [3.858, 9.242, 19.824], [9.378, 5.302, 13.471], [2.363, 4.801, 16.583], [5.656, 4.418, 18.699], [10.167, 2.414, 20.308], [8.99, 2.053, 17.034], [5.169, 4.169, 20.369], [7.698, 5.369, 17.89], [2.729, 3.06, 16.335], [1.093, 5.306, 15.407], [2.129, 8.377, 16.362], [7.564, 3.132, 17.111], [1.799, 4.913, 18.286], [9.91, 7.301, 15.449]]}, "structure_after_r2SCAN": {"cell_angstrom": [10.5, 10.5, 31.0], "elements": "O Si O O Si O O O O O O O Si Si O O Si Si O O Si O O O O O O Si Si O Si Si O Si Si Si O Si O O O Si Si O O O O O Si Si O O Si Si O O O O O O Si O O O O Si O O O O Si O O O O Hf O O Hf O O O O O O O Hf O O O O O O Hf O O O O Hf O O O Hf Hf O O Hf Hf O O O O O O O O Hf O Hf O Hf Hf O Hf O Hf O Hf O Hf Hf O Hf O O Hf O Hf Hf O O Hf O Hf Mo O O O O O Pa O O O Mo O Mo O O O O O O Mo O O Mo Mo Pa O O O O O O", "tags": "1110101000100111000001001001111110110001010111110001001000010100101100101222221122111122212121221122121111222111111212221222212121112121222112111111111111111111111111111111111", "positions_angstrom": [[2.402, 5.24, 10.425], [1.584, 7.808, 12.243], [10.399, 1.631, 10.984], [10.174, 3.996, 5.48], [6.301, 1.838, 11.947], [6.128, 1.006, 5.958], [5.735, 1.74, 10.422], [4.032, 7.667, 8.581], [0.287, 7.834, 7.796], [8.171, 8.088, 8.146], [6.113, 0.306, 12.411], [9.475, 1.37, 5.871], [5.433, 10.312, 6.852], [3.214, 4.028, 9.728], [9.775, 8.446, 10.131], [8.8, 10.192, 11.795], [9.619, 8.668, 8.546], [2.504, 10.096, 7.114], [2.319, 4.42, 5.859], [2.261, 8.677, 6.312], [0.765, 8.012, 6.252], [6.806, 7.02, 10.158], [1.303, 0.606, 6.741], [10.314, 9.224, 5.641], [8.217, 7.588, 12.203], [5.412, 8.695, 6.535], [7.575, 3.194, 5.782], [2.11, 5.006, 12.014], [5.006, 9.643, 12.126], [4.639, 4.102, 10.521], [6.715, 7.073, 11.764], [8.856, 1.152, 11.098], [10.277, 4.039, 10.022], [4.936, 7.294, 7.277], [4.995, 4.459, 12.074], [0.772, 2.974, 10.747], [6.409, 2.52, 8.084], [6.594, 1.3, 9.146], [6.242, 6.45, 7.724], [2.184, 2.744, 9.92], [8.523, 5.543, 8.704], [9.297, 8.676, 11.657], [10.264, 0.127, 6.525], [8.118, 1.065, 9.65], [1.268, 3.62, 12.163], [5.694, 8.18, 12.33], [6.139, 5.617, 12.238], [9.596, 4.564, 17.216], [9.132, 2.937, 6.189], [0.816, 5.0, 6.112], [6.099, 10.469, 8.335], [2.295, 8.146, 10.804], [6.217, 2.586, 6.459], [9.75, 4.507, 8.578], [4.361, 1.789, 19.56], [9.269, 3.171, 7.793], [0.504, 5.069, 7.71], [4.152, 6.164, 6.401], [0.719, 6.55, 5.548], [4.42, 9.556, 10.593], [3.755, 4.588, 6.631], [1.18, 6.248, 12.347], [2.544, 9.824, 8.706], [3.454, 4.271, 8.195], [0.152, 8.575, 12.552], [7.463, 6.754, 8.717], [5.55, 3.058, 12.709], [7.907, 2.136, 11.981], [3.888, 0.28, 6.711], [4.923, 3.544, 6.133], [3.336, 8.753, 9.668], [9.679, 10.195, 7.988], [1.331, -0.027, 21.114], [2.655, 1.743, 23.04], [-0.071, 1.735, 23.234], [4.059, 6.984, 23.53], [2.687, -0.014, 24.991], [7.939, -0.014, 24.991], [0.009, -0.064, 19.18], [3.624, -0.191, 16.643], [-0.077, 5.231, 23.239], [7.933, 3.485, 25.006], [9.057, 3.516, 21.541], [6.111, 8.369, 20.34], [3.9, -0.103, 21.298], [5.317, 8.358, 15.379], [9.306, 3.482, 23.53], [2.683, 3.483, 25.0], [0.248, -0.02, 25.05], [0.38, 9.953, 17.253], [2.646, 5.229, 23.043], [9.133, 8.732, 19.363], [7.896, 5.229, 23.044], [8.224, 5.198, 20.793], [7.906, 1.745, 23.044], [-0.07, 8.729, 23.231], [1.537, 3.35, 20.417], [3.823, 3.536, 21.426], [1.397, 1.734, 24.622], [7.936, 6.982, 24.995], [1.027, 8.667, 19.441], [5.494, 6.989, 25.06], [7.912, 8.927, 20.949], [0.026, 3.522, 18.824], [7.816, 5.201, 15.447], [6.228, 5.382, 20.333], [4.059, 3.486, 23.53], [6.648, 1.737, 24.627], [5.175, 8.734, 23.238], [0.14, 2.132, 17.189], [9.127, 0.003, 21.389], [6.433, 2.921, 20.836], [8.933, 7.07, 21.389], [10.394, 5.257, 20.0], [8.329, 3.616, 19.218], [0.244, 6.983, 25.055], [4.925, 6.85, 19.697], [5.499, -0.014, 25.052], [9.311, 6.98, 23.527], [5.492, 3.485, 25.059], [8.26, 1.809, 20.758], [4.065, -0.013, 23.526], [2.684, 6.982, 24.997], [6.643, 5.234, 24.63], [5.18, 1.738, 23.237], [5.119, -0.295, 19.609], [5.172, 5.237, 23.244], [2.432, 8.716, 20.907], [2.653, 8.733, 23.042], [2.304, 5.122, 20.958], [1.978, 0.785, 16.75], [6.828, 0.269, 20.445], [1.396, 8.73, 24.622], [5.9, 6.829, 17.77], [7.905, 8.733, 23.043], [2.48, 1.55, 20.746], [0.242, 3.481, 25.056], [9.316, -0.018, 23.525], [6.646, 8.734, 24.624], [1.932, 0.949, 18.857], [3.767, 5.118, 19.523], [1.392, 5.229, 24.626], [3.793, 6.95, 21.409], [3.372, 9.163, 14.956], [10.314, 7.134, 19.428], [8.015, 8.22, 16.341], [8.896, 0.281, 15.411], [1.566, -0.21, 14.991], [0.246, 6.879, 17.832], [3.954, 9.991, 13.271], [0.257, 8.544, 15.452], [8.414, 6.308, 18.994], [1.304, 6.909, 20.876], [3.711, 5.213, 16.042], [6.366, 8.316, 16.788], [8.646, 0.712, 18.182], [9.55, 4.756, 14.736], [6.089, 9.736, 17.823], [3.57, 4.902, 12.764], [9.438, 3.003, 15.014], [2.344, 8.037, 13.611], [3.788, 8.598, 19.346], [9.312, 4.882, 13.092], [2.319, 4.27, 16.219], [5.617, 3.762, 18.244], [10.092, 1.819, 19.88], [8.925, 1.544, 16.58], [5.075, 3.518, 19.893], [7.614, 4.81, 17.476], [2.751, 2.542, 16.008], [1.072, 4.701, 14.998], [2.025, 7.952, 16.086], [7.507, 2.626, 16.627], [1.704, 4.393, 17.906], [10.022, 6.725, 15.102]]}, "run_times": ["melt and quench of 2 cells with the learned potential PET-MAD, 64 runs (175 atoms): 2,319 to 5,600 s each on 4 vCPUs (AMD EPYC, Intel Xeon).", "r²SCAN relaxation, 127 runs (175 atoms): 278 to 2,631 s each on 16 vCPUs (AMD EPYC, Intel Xeon).", "HSE06 single point, 4 runs (175 atoms): 526 to 1,227 s each on 16 vCPUs (AMD EPYC, Intel Xeon)."]}